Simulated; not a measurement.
{"formula": "Ba3Pd2In3", "space_group": "Cmcm", "property": "relaxed structure and formation energy", "method": {"name": "r²SCAN", "program": "dft", "known_error": "On alloys and other crystals with few anions or none in our tests, it missed measured formation enthalpies by 0.05 eV per atom and volumes by 1.5% on average. Its competing phases and elements may have used any of our builds. Put on one zero, their energies agreed within 0.13 meV per atom in nine of ten, but about one magnetic run in fifty ended in another state."}, "notes": ["A learned potential took the relaxation's first steps, and DFT finished it. No distortion of lower symmetry was looked for, except any that an order of spins or orbitals brings, so the crystal may be unstable against one.", "The hull is built from a list of measured and predicted phases of these elements, in the same method. Most of those were relaxed by a learned potential and then loosely by DFT, which in a few left the potential's cell as it was.", "In our tests the cohesive energies of 22 transition metals missed by 0.4 eV per atom on average, and a compound carries its elements' errors in proportion.", "The states at the Fermi level are averaged over about 0.1 eV.", "A label such as Ba1 counts that element's sites, in the structure's order.", "The formation energy is relative to bcc Ba, fcc Pd (ferromagnetic in r²SCAN, unlike the real metal; the moments lower that metal by about 10 meV per Pd atom) and tetragonal In.", "Our list of phases has no other structure of this formula, so none was compared."], "values": {"formation_energy_eV_per_atom": -0.626, "energy_above_hull_meV_per_atom": 34, "cohesive_energy_eV_per_atom": 3.31, "band_gap_eV": 0.0, "states_at_fermi_level_per_eV_per_atom": 0.68, "unenhanced_sommerfeld_coefficient_mJ_per_K2_per_mol_of_atoms": 1.6, "density_g_per_cm3": 6.42, "volume_Å3_per_atom": 31.32, "magnetic_order": "none", "dimensions_of_bonding": 3, "is_polar": false, "nearest_neighbours_Å": {"Pd–In": 2.78, "Ba–In": 3.41, "Ba–Pd": 3.44}, "neighbours": {"Ba1": "5 In (2 at 3.41, 1 at 3.68 and 2 at 3.79 Å), 4 Pd at 3.48 Å and 4 Ba at 4.32 Å", "Ba2": "3 Pd (2 at 3.44 and 1 at 3.65 Å), 7 In at 3.61 to 3.78 Å and 3 Ba (1 at 3.88 and 2 at 4.32 Å)", "Pd": "4 In (2 at 2.78, 1 at 2.84 and 1 at 2.85 Å) and 5 Ba (2 at 3.44, 2 at 3.48 and 1 at 3.65 Å)", "In1": "2 Pd at 2.85 Å (117° apart) and 7 Ba (2 at 3.41, 4 at 3.61 and 1 at 3.68 Å)", "In2": "3 Pd (2 at 2.78 and 1 at 2.84 Å), 2 In at 3.22 Å and 6 Ba at 3.64 to 3.79 Å"}, "lowest_mixture_of_other_formulas": [{"formula": "BaPdIn", "space_group": "C2/m", "share_of_atoms": 0.75, "formation_energy_eV_per_atom": -0.687, "structure_is_from": "Alexandria"}, {"formula": "BaIn", "space_group": "Cmcm", "share_of_atoms": 0.25, "formation_energy_eV_per_atom": -0.579, "structure_is_from": "the Materials Project"}], "energy_above_that_mixture_meV_per_atom": 34}, "structure": {"cell": {"a": 4.542, "b": 12.445, "c": 17.729}, "sites": [["Ba", "4c", 0, 0.1597, 0.25], ["Ba", "8f", 0, 0.4509, 0.1039], ["Pd", "8f", 0, 0.2565, 0.6132], ["In", "4c", 0, 0.8639, 0.25], ["In", "8f", 0, 0.1744, 0.0365]], "relaxed_in": "r²SCAN", "before_relaxation": {"source": "a calculated one from the Alexandria database", "space_group": "Cmcm", "cell": {"a": 4.63, "b": 12.35, "c": 17.825}, "sites": [["Ba", "4c", 0, 0.1568, 0.25], ["Ba", "8f", 0, 0.4487, 0.1048], ["Pd", "8f", 0, 0.2603, 0.6129], ["In", "4c", 0, 0.8609, 0.25], ["In", "8f", 0, 0.1709, 0.0361]]}}, "notes_on_the_results": {"notes": ["The relaxed crystal is itself among the listed phases, one from Alexandria.", "No moments survive from a start with parallel spins."]}, "run_times": {"relaxation_and_ground_state": ["The learned potential PET-MAD, first guess at the structure, which DFT may not use (16 atoms): 11 s on 4 vCPUs (AMD EPYC).", "r²SCAN single point, 2 runs (16 atoms): 20 s (96 k-points, light settings) and 35 s (24 k-points, spin-polarised) on 4 vCPUs (AMD EPYC).", "r²SCAN single point, 2 runs (16 atoms): 19 s (192 k-points) and 19 s (96 k-points, spin-polarised, light settings) on 16 vCPUs (AMD EPYC).", "r²SCAN relaxation (16 atoms, 96 k-points, 6 steps): 28 s on 16 vCPUs (AMD EPYC).", "r²SCAN single point with band energies (16 atoms, 120 k-points, bands at 112 k-points): 28 s on 16 vCPUs (AMD EPYC).", "Together these used 29 vCPU-minutes."]}}